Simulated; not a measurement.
{"step": "Ni(tmeda)Cl2* + H* → Ni(tmeda)Cl* + HCl*", "abbreviations": {"tmeda": "tetramethylethylenediamine, C6H16N2"}, "face": "δ-Ni₂Si(100)", "about": "Part of a network of reactions for the thermal atomic layer deposition of Ni2Si on itself. The slab was cut from the crystal at rev-vdW-DF2's lattice (a = 5.016, b = 3.715, c = 7.040 Å), and is 6.9 Å thick, with its lowest 44% of atoms held and Ni outermost. In rev-vdW-DF2 it had the lowest surface energy, by only 1 to 3%, of 57 endings of 9 low-index faces that aren't polar, each in its smallest cell, at chemical potentials midway between those of the film's equilibria with its two neighbouring solids. In rev-vdW-DF2's tests of this slab with Cl, CO and an adatom, a finer k-mesh than the energies' moved an energy of adsorption by up to 0.007 eV (0.5%), a wider cell (where the site was the same) by 0.009 eV (0.7%), and more held layers by 0.07 eV (5.0%), where the percentages are of those energies' mean size. The film is taken to be this form of the crystal, though it may grow in another, or be amorphous.", "method": "Plane-wave PAW DFT in our DFT code. rev-vdW-DF2 made the structures and vibrations, from starts that learned potentials proposed, and r²SCAN+rVV10, optB88-vdW and RPBE are single points on those structures. optB88-vdW is close kin to rev-vdW-DF2, so their agreement shows little, and RPBE has no dispersion, so it binds large fragments too weakly. A star marks what is adsorbed. Each fragment is alone in its cell on a clean face, where a film that grows is crowded and rough. Energies are electronic, with no zero-point energy unless they say so. The slab is Ni72Si36, with its lowest 48 atoms held, in a cell of 1.57 nm² by 25 Å, with a dipole correction. Its k-mesh is 2×2 shifted for structures and 2×2 shifted for energies, which are extrapolated from a Gaussian smearing of 0.2 eV. Each energy had a search for lower electronic states. rev-vdW-DF2's also tested for a magnet, and the other methods have spin only where it found one. Wavenumbers are with the slab held still, so by the reduced mass the stretch of a bond to one of its atoms is too low, by up to about half where that atom is much the lighter. Reactants and products are each at their lowest found, and apart, from runs that aren't among those timed here. For a metal complex that any cycle doses, a whole silane, H2, O2, O3 and N2O, that is only among the forms in which it lands from the gas. Atoms count as bonded within 1.22 times the sum of their covalent radii plus 0.1 Å, and hollows of different stacking aren't told apart.", "search": "The learned potential PET-MAD began 36 scans and 80 guesses with the bonds half made, and refined the lowest. Another learned potential climbed from 32 copies of the lowest tops. DFT tried 1 of the lowest paths, and a lower one may exist. Moves between sites and conformers are taken to be faster than the step. One calculator jumped between all these structures, which is the likely cause of any warning on its trajectory's energy.", "known_errors": ["Against 15 barriers of small molecules on Ru, Rh, Ir and NiAl, derived from measurements (three are those of functionals that match molecular beams, one of them RPBE), the mean absolute error was 0.41 eV (46% of the mean size) in rev-vdW-DF2, 0.50 (55%) in r²SCAN+rVV10, 0.35 (39%) in optB88-vdW and 0.16 (18%) in RPBE. On average rev-vdW-DF2 put the 7 from the gas 0.56 eV (77%) too low, the 5 splittings on the surface 0.29 eV (31%) too low and the 3 recombinations 0.28 eV (22%) too high. In rev-vdW-DF2, 29 differences between them of over 0.2 eV (0.87 on average) were 58% off, and 86% had the right sign. So rev-vdW-DF2 missed our pass mark (0.2 eV and 25%, with differences under 50% off and 85% right in sign). RPBE met it. Trends between faces are barely tested. No measured case had a halogen, a precursor or a large ligand, or was on Mo or a silicide.", "In all 26 whole reactions that were checked against tabulated enthalpies (of metal halides, carbonyls and RuO₄), all four methods put the way from the gaseous precursor to the film too far uphill, by a mean 1.6 to 1.9 eV a molecule (47% to 57% of the mean size). Their spread doesn't show this error, and how it's shared among the steps is unknown.", "A random 162 steps were searched again on PET-MAD alone, about three times as hard and from another seed. In rev-vdW-DF2 its top was over 0.1 eV lower (about 14% of a typical barrier) in 24, and that much higher in 11. Only 10 of the lower ones were converged saddles that lead to the products, and those were at most 0.5 eV lower.", "As a test of the program alone, VASP made r²SCAN+rVV10 single points on the same structures for 1099 steps of smaller fragments without spin. Its barriers differed from our DFT code's by a mean 0.004 eV (0.6% of their mean size), and by at most 0.03."], "outcome": "On the lowest proposed path DFT couldn't converge this step's saddle, so the barrier is only an estimate, which may be too high or too low. The top is no stationary point: DFT relaxed it with its reacting coordinates held where PET-MAD's path was highest, and with springs on any other bond within the adsorbate that was about to part. ", "reaction_energy_eV": {"rev-vdW-DF2": -0.3, "r²SCAN+rVV10": -0.28, "optB88-vdW": -0.14, "RPBE": 0.01, "range": "0.31 eV, 170% of their mean size (0.16 eV without RPBE)", "signs": "too near zero to tell"}, "in_rev-vdW-DF2": {"apart": {"Ni(tmeda)Cl2*": "Cl to 1 Ni (×2)", "H*": "H to 2 Ni", "Ni(tmeda)Cl*": "Ni to 2 Ni and 2 Si; N to 1 Ni; Cl to 2 Ni", "HCl*": "Cl to 1 Ni"}, "at_the_top": {"bonds_to_the_slab_Å": {"Ni1–Si(s)": [2.31], "Ni1–Ni(s)": [2.7, 2.72], "Cl26–Ni(s)": [2.21], "Cl27–Ni(s)": [2.3], "H28–Ni(s)": [1.62]}, "own_bonds_Å": {"Ni1–N6": 2.31, "C2–N6": 1.47, "N6–C7": 1.48, "N6–C11": 1.47, "C11–C14": 1.52, "Ni1–N17": 2.17, "C14–N17": 1.5, "N17–C18": 1.49, "N17–C22": 1.49, "Ni1–Cl26": 2.32}, "bader_charge_e": -0.47, "bader_charges_e": {"Ni1": 0.41, "C2": 0.3, "N6": -0.94, "C7": 0.31, "C11": 0.32, "C14": 0.29, "N17": -0.91, "C18": 0.28, "C22": 0.28, "Cl26": -0.52, "Cl27": -0.51}, "work_function_eV": {"clean": 4.96, "with_it": 4.05}, "d_band_centre_of_the_bonded_atoms_when_clean_eV": -1.34, "moment_of_the_cell_μB": 0.95, "largest_move_of_a_slab_atom_Å": 0.21, "structure_Å": "Ni1 0.00 0.00 1.55; C2 -1.20 2.89 2.38; H3 -0.74 3.19 1.43; H4 -1.19 3.77 3.06; H5 -2.24 2.60 2.19; N6 -0.46 1.77 2.96; C7 -1.13 1.45 4.23; H8 -0.64 0.63 4.76; H9 -2.16 1.14 4.02; H10 -1.15 2.34 4.89; C11 0.95 2.15 3.16; H12 1.36 2.42 2.17; H13 1.04 3.04 3.82; C14 1.75 1.00 3.76; H15 2.82 1.26 3.71; H16 1.51 0.88 4.83; N17 1.52 -0.31 3.07; C18 1.01 -1.32 4.04; H19 0.01 -1.06 4.38; H20 1.70 -1.39 4.90; H21 0.96 -2.29 3.54; C22 2.84 -0.81 2.59; H23 2.71 -1.79 2.12; H24 3.26 -0.11 1.86; H25 3.54 -0.92 3.45; Cl26 -2.01 -0.96 2.20; Cl27 0.94 -3.75 1.71; H28 2.37 -4.33 0.68; Si(s) -0.13 -0.11 -0.75; Ni(s) -2.32 -0.20 0.14; Ni(s) 0.72 -2.15 0.08; Ni(s) 3.80 -4.10 -0.03"}}, "notes": ["Ni(tmeda)Cl2* is taken as it lands from the gas, with no full bond from its Ni to the slab. A form with one may be much lower, and may be the one in which it lands on another face.", "Whatever has over nine atoms other than H is in a wider cell than the rest. Each energy is taken against its own cell's clean slab."], "run_times": ["a search for a fragment's poses with the learned potential PET-MAD (135 atoms): 1,835 s on 16 vCPUs (AMD EPYC).", "a search for a step's saddles with the learned potential PET-MAD (136 atoms): 5,993 s on 16 vCPUs (Intel Xeon).", "rev-vdW-DF2 search for a saddle and its ends in our DFT code, with the learned potential PET-MAD choosing the steps (136 atoms): 19,395 s on 16 vCPUs (AMD EPYC).", "rev-vdW-DF2 relaxation of a slab in our DFT code (108 atoms): 70 s on 16 vCPUs (AMD EPYC).", "rev-vdW-DF2 single point on a slab in our DFT code, with a search for lower electronic states, 3 runs (108 to 136 atoms): 65 to 739 s each on 16 vCPUs (AMD EPYC).", "r²SCAN+rVV10 single point on a slab in our DFT code, with a search for lower electronic states, 2 runs (108 to 136 atoms): 272 to 1,815 s each on 16 vCPUs (AMD EPYC).", "optB88-vdW single point on a slab in our DFT code, with a search for lower electronic states, 2 runs (108 to 136 atoms): 76 to 357 s each on 16 vCPUs (AMD EPYC).", "RPBE single point on a slab in our DFT code, with a search for lower electronic states, 2 runs (108 to 136 atoms): 70 to 1,126 s each on 16 vCPUs (AMD EPYC, Intel Xeon).", "searches for saddles and their ends with a learned potential, and not DFT (136 atoms): 34 s on one shared H100.", "rev-vdW-DF2 force constants of an adsorbate by finite differences in our DFT code, 5 runs (136 atoms): 1,580 to 7,504 s each on 16 vCPUs (AMD EPYC, Intel Xeon)."]}